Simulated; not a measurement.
{"formula": "YRuSi", "space_group": "Pnma", "property": "relaxed structure and formation energy", "method": {"name": "r²SCAN", "program": "dft", "known_error": "On alloys and other crystals with few anions or none in our tests, it missed measured formation enthalpies by 0.05 eV per atom and volumes by 1.5% on average."}, "notes": ["A learned potential took the relaxation's first steps, and DFT finished it. No distortion of lower symmetry was looked for, except any that an order of spins or orbitals brings, so the crystal may be unstable against one.", "The hull is built from a list of measured and predicted phases of these elements, in the same method. Most of those were relaxed by a learned potential and then loosely by DFT, which in a few left the potential's cell as it was.", "In our tests the cohesive energies of 22 transition metals missed by 0.4 eV per atom on average, and a compound carries its elements' errors in proportion.", "The states at the Fermi level are averaged over about 0.1 eV.", "The formation energy is relative to hcp Y (ferromagnetic in r²SCAN, unlike the real metal; the moments lower it by about 40 meV per atom), hcp Ru and diamond Si.", "A real form can lie above another if it is made at high pressure or temperature. DFT can also misrank two forms, as r²SCAN puts rutile above anatase, and hcp Co above bcc."], "structure": {"cell": {"a": 6.996, "b": 4.322, "c": 7.085}, "sites": [["Y", "4c", 0.0137, 0.25, 0.1871], ["Ru", "4c", 0.3477, 0.25, 0.9329], ["Si", "4c", 0.1942, 0.25, 0.6054]], "relaxed_in": "r²SCAN", "before_relaxation": {"source": "a calculated one from the Materials Project", "space_group": "Pnma", "cell": {"a": 6.998, "b": 4.326, "c": 7.08}, "sites": [["Y", "4c", 0.0139, 0.25, 0.1868], ["Ru", "4c", 0.3479, 0.25, 0.9325], ["Si", "4c", 0.1944, 0.25, 0.606]]}}, "values": {"formation_energy_eV_per_atom": -0.866, "energy_above_hull_meV_per_atom": 20, "cohesive_energy_eV_per_atom": 5.89, "band_gap_eV": 0.0, "states_at_fermi_level_per_eV_per_atom": 0.76, "unenhanced_sommerfeld_coefficient_mJ_per_K2_per_mol_of_atoms": 1.8, "density_g_per_cm3": 6.76, "volume_Å3_per_atom": 17.85, "magnetic_order": "none", "dimensions_of_bonding": 3, "is_polar": false, "nearest_neighbours_Å": {"Ru–Si": 2.44, "Y–Ru": 2.93}, "neighbours": {"Y": "6 Ru (4 at 2.93 to 2.95 and 2 at 3.43 Å), 6 Si at 2.99 to 3.22 Å and 4 Y (2 at 3.43 and 2 at 3.61 Å)", "Ru": "4 Si (1 at 2.44, 2 at 2.50 and 1 at 2.56 Å), 6 Y (4 at 2.93 to 2.95 and 2 at 3.43 Å) and 2 Ru at 3.18 Å", "Si": "4 Ru (1 at 2.44, 2 at 2.50 and 1 at 2.56 Å) and 6 Y at 2.99 to 3.22 Å"}, "shortest_distances_of_other_pairs_Å": {"Si–Si": 3.78}, "lowest_mixture_of_other_formulas": [{"formula": "YRu2Si2", "space_group": "I4/mmm", "share_of_atoms": 0.507, "formation_energy_eV_per_atom": -0.97, "structure_is_from": "the Materials Project"}, {"formula": "Y3Ru2Si3", "space_group": "Cmcm", "share_of_atoms": 0.348, "formation_energy_eV_per_atom": -0.914, "structure_is_from": "our own calculations"}, {"formula": "Y7Ru3", "space_group": "Pnma", "share_of_atoms": 0.145, "formation_energy_eV_per_atom": -0.326, "structure_is_by_analogy": true}], "energy_above_that_mixture_meV_per_atom": -9}, "notes_on_the_results": {"notes": ["The crystal lies 20 meV per atom above another structure of this formula, one built by analogy with a form of GdRuSi, in space group P4/nmm. That structure has a formation energy of −0.886 eV per atom and 19.2 Å³ per atom, and is listed with 6 atoms in its primitive cell. On its own mesh of k-points, that structure's gap is zero in r²SCAN.", "The relaxed crystal is itself among the listed phases, one from the Materials Project, and the Materials Project or the COD lists a sample in its space group.", "No lower state came from starting with parallel or opposed spins."]}, "run_times": {"relaxation_and_ground_state": ["r²SCAN single point, 9 runs (12 atoms): from 8 s (160 k-points, light settings) to 79 s (160 k-points, spin-polarised, light settings) on 4 vCPUs (AMD EPYC), summing to 5.4 min.", "r²SCAN single point, 3 runs (spin-polarised, light settings): from 23 s (12 atoms, 160 k-points) to 32 s (24 atoms, 72 k-points) on 16 vCPUs (AMD EPYC), summing to 83 s.", "r²SCAN relaxation (12 atoms, 180 k-points, 6 steps): 28 s on 16 vCPUs (AMD EPYC).", "r²SCAN single point with band energies (12 atoms, 192 k-points, bands at 206 k-points): 14 s on 16 vCPUs (AMD EPYC).", "Together these used 55 vCPU-minutes."]}}